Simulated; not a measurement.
{"property": "XPS core-level shifts at a defect", "host": "wurtzite GaN", "formula": "GaN", "space_group": "P6_3mc", "defect": "In on a site of Ga next to Zn on a site of Ga", "symbol": "In_Ga–Zn_Ga(-1)", "charge": -1, "series": ["Core-level shifts of In in wurtzite GaN", "Core-level shifts of Zn in wurtzite GaN", "Core-level shifts of the host's atoms around a guest on a site of Ga next to Zn on a site of Ga in wurtzite GaN"], "method": "Every value is calculated by DFT, and not measured, in the plane-wave PAW program VASP 6.6.1. The cell has 156 sites, on a lattice from r²SCAN in our DFT code, with one mean-value k-point, a cutoff of 410 eV, a finer grid for the density than usual and the PAW files Ga_d_GW, In_d, N and Zn. The start is the lowest state of this charge in an earlier search of many sites, shapes and spins, in r²SCAN and HSE06. Its relaxation is in the meta-GGA r²SCAN, as a closed shell. That state's bonds, charges and core levels are used to choose at most three atoms, within 5.5 Å of the defect. On that structure, r²SCAN, the screened hybrid HSE06 and the GGA PBEsol give each one's binding energy as the difference of two total energies (ΔSCF), without and with a whole core hole. Its electron leaves the cell, the valence electrons relax, and the atoms and the other core electrons are held. The hole has no spin, and there is no spin–orbit coupling. Such an energy holds a constant of the PAW file, so only its shift is given, from a reference in the same supercell. Our own code aligns each cell with the perfect one by its far atoms' core levels, and takes out the potential of a charged defect's images, as Kumagai and Oba's point charges (Phys. Rev. B 89, 195205) in the crystal's calculated static permittivity. Bader charges are from critic2, with the smooth valence density summed in the whole density's basins, so they can differ from all-electron ones. The warm-ups start from neutral atoms' density, which in a charged cell draws a harmless warning from VASP's mixer (BRMIX).", "definitions": "A positive shift is to a higher binding energy. It's that between two peaks of one sample, with one Fermi level, in the limit of few defects. A defect that moves the Fermi level also moves all the peaks together, which isn't counted. A charged defect's own potential is counted, with no screening by free carriers or by a nearby defect of the other sign. The initial-state part is from the Kohn–Sham core level in the ground state, and the screening part is the rest, which is negative where the electrons screen the hole better than at the reference. The final state is the one that an SCF with a closed shell reached, and there are no satellites, widths or intensities. Few atoms lie beside a dilute defect, so a shift doesn't show that its peak could be seen. A small v is a vacancy.", "lab_check": "This method missed its lab check, whose mark was a mean miss of 25%. On 36 shifts of a host's atom with one or two known bonds changed, r²SCAN's mean miss was 0.63 eV, or 56% of the measured shifts' mean size (59% in HSE06 and 52% in PBEsol). Of the 34 that were measured at 0.3 eV or more, it gave 33 the right sign and 1 almost no shift, but it gave the smaller shift of Si–H in silicon the wrong sign. All are lines of O, C, Si, Ge or As, so no metal's line was checked, and none was measured at a lone defect in a bulk crystal. They are of the same bond at a surface, at an interface or in a film, where its strain, screening and charge differ. Our shift was too large in 13 of the 14 where our defect was charged (mostly O–H), and too small in 15 of the 22 where it was neutral. On 6 shifts between two forms of a guest, mostly in heavily doped or implanted samples, r²SCAN's mean miss was 2.55 eV (89%), with every sign right. Most of that miss is from two shifts in SiO₂ between forms of opposite charge, which it made about 2.5 times too large.", "known_error": "In our tests in r²SCAN, a cell about twice as large moved 35 shifts at 16 charged defects by a mean 0.02 eV (1.5% of their mean size) and at most 0.08, and 12 shifts at 6 neutral ones by a mean 0.04 eV (6%) and at most 0.15, at a deep defect in silicon. A cutoff of 600 eV with harder PAW files for the light elements moved 20 shifts by a mean 0.01 eV (0.7%). Like atoms' core levels in the perfect cells differ by up to 0.04 eV, and mostly by under 0.01, so a shift of under 0.1 eV means little. Searching 61 defects again, with three times the random moves, found a lower state at 7 of their 183 stable charges (4%).", "lines": [{"line": "In 3d", "atom": "In1", "which": "the defect's own In", "neighbours_in_r²SCAN": "4 N at 2.08 to 2.12 Å", "Bader_charge_in_r²SCAN_e": 1.54, "against": "the line of In_Ga(0) in the same crystal", "shift_eV": {"r²SCAN": -0.48, "HSE06": -0.49, "PBEsol": -0.47}, "agreement_between_methods": "The three methods agree on the sign. They span 0.02 eV, or 4% of their mean size.", "parts_in_r²SCAN_eV": {"initial_state": -0.47, "screening": -0.01}, "alignment_and_images_included_in_r²SCAN_eV": -0.36, "reference_sites_in_r²SCAN": [{"neighbours": "4 N at 2.10 to 2.11 Å", "Bader_charge_e": 1.55}]}, {"line": "Zn 2p", "atom": "Zn2", "which": "the defect's own Zn", "neighbours_in_r²SCAN": "4 N at 2.00 to 2.02 Å", "Bader_charge_in_r²SCAN_e": 1.1, "against": "the line of Zn_Ga(-1) in the same crystal", "shift_eV": {"r²SCAN": -0.01, "HSE06": -0.01, "PBEsol": 0.0}, "agreement_between_methods": "The three methods agree that it's within 0.1 eV of zero. They span 0.01 eV.", "parts_in_r²SCAN_eV": {"initial_state": 0.02, "screening": -0.03}, "alignment_and_images_included_in_r²SCAN_eV": 0.08, "reference_sites_in_r²SCAN": [{"neighbours": "4 N at 2.02 Å", "Bader_charge_e": 1.1}]}, {"line": "N 1s", "atom": "N3", "which": "the N whose bonds the defect changes most, or one of several such, which is on or near a site of its own, 2.0 Å from the nearest part of the defect", "neighbours_in_r²SCAN": "2 Ga at 1.89 Å, 1 Zn at 2.00 Å and 1 In at 2.08 Å", "Bader_charge_in_r²SCAN_e": -1.59, "against": "the line of N in the perfect crystal", "shift_eV": {"r²SCAN": -1.03, "HSE06": -1.05, "PBEsol": -0.98}, "agreement_between_methods": "The three methods agree on the sign. They span 0.07 eV, or 7% of their mean size.", "parts_in_r²SCAN_eV": {"initial_state": -0.97, "screening": -0.06}, "alignment_and_images_included_in_r²SCAN_eV": -0.29, "reference_sites_in_r²SCAN": [{"neighbours": "4 Ga at 1.95 Å", "Bader_charge_e": -1.61}]}], "structure_in_r²SCAN": {"shape": "One In lies on a 4-fold site of Ga, with 4 N at 2.08 to 2.12 Å. One Zn lies on a 4-fold site of Ga, with 4 N at 2.00 to 2.02 Å. Those two atoms are 3.20 Å apart.", "largest_force_eV_per_Å": 0.01, "triplet_above_the_closed_shell_at_this_structure_and_k_point_eV": 3.02, "nearest_and_most_shifted_atoms": {"columns": "atom, x, y and z (Å from the defect's middle), Bader charge (e), and initial-state shift (eV; Ga 2p, In 3d, N 1s and Zn 2p) from its own site in the perfect crystal, or for one of the defect's own atoms from its reference", "rows": ["In1 -0.802 0.462 -1.306 +1.54 -0.47", "Zn2 0.802 -0.462 1.306 +1.10 +0.02", "N3 -0.872 0.502 0.774 -1.59 -0.97", "N4 0.785 -0.451 3.318 -1.61 -0.88", "N5 2.430 0.502 0.602 -1.60 -0.82", "N6 0.778 -2.353 0.599 -1.61 -0.83", "N7 0.918 -0.527 -2.021 -1.60 -0.52", "N8 -2.535 -0.523 -2.022 -1.61 -0.47", "N9 -0.811 2.458 -2.020 -1.61 -0.47", "Ga10 0.773 -2.276 3.862 +1.61 -0.47", "Ga11 2.361 0.466 3.865 +1.61 -0.46", "Ga12 -0.805 0.463 3.853 +1.62 -0.47", "Ga13 2.356 -3.202 1.259 +1.61 -0.45", "Ga14 3.955 -0.439 1.261 +1.61 -0.44", "Ga15 -0.804 -3.195 1.257 +1.61 -0.46", "Ga16 2.373 2.293 1.262 +1.61 -0.46", "Ga17 -2.422 -0.448 1.300 +1.61 -0.51", "Ga18 -0.820 2.320 1.300 +1.61 -0.51", "Ga19 0.807 -2.324 -1.316 +1.61 -0.51"]}, "references": {"In_Ga(0)": "One In lies on a 4-fold site of Ga, with 4 N at 2.10 to 2.11 Å.", "Zn_Ga(-1)": "One Zn lies on a 4-fold site of Ga, with 4 N at 2.02 Å."}, "primitive_cell_Å": ["3.1839 0.0000 0.0000", "-1.5920 2.7574 0.0000", "0.0000 0.0000 5.1846"], "supercell_matrix": [[3, -1, 1], [-2, -3, 2], [1, -2, -2]], "nearest_image_Å": 12.6}, "run_times": ["r²SCAN relaxation in VASP, with core levels and a triplet's single point, 3 runs (156 atoms): 810 to 978 s each on 16 vCPUs (AMD EPYC).", "r²SCAN relaxation of the perfect cell in VASP, with core levels (156 atoms): 701 s on 16 vCPUs (AMD EPYC).", "r²SCAN single point in VASP, and its Bader charges in critic2, 4 runs (156 atoms): 422 to 756 s each on 16 vCPUs (AMD EPYC, Intel Xeon).", "r²SCAN single points without a core hole and with each, in VASP, from a semilocal warm-up, 4 runs (156 atoms): 970 to 2,507 s each on 16 vCPUs (AMD EPYC, Intel Xeon).", "HSE06 single point without a core hole, in VASP, from a semilocal warm-up, 4 runs (156 atoms): 2,467 to 3,400 s each on 16 vCPUs (AMD EPYC).", "HSE06 single point with a core hole, in VASP, from a semilocal warm-up, 6 runs (156 atoms): 1,786 to 4,071 s each on 16 vCPUs (AMD EPYC, Intel Xeon).", "PBEsol single points without a core hole and with each, in VASP, from a semilocal warm-up, 4 runs (156 atoms): 486 to 1,222 s each on 16 vCPUs (AMD EPYC).", "PBEsol single point without a core hole, in VASP, from a semilocal warm-up (156 atoms): 181 s on 16 vCPUs (Intel Xeon)."]}